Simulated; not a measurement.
{"material": "amorphous Si₀.₈Ga₀.₂O₁.₉ on GaP", "family": "amorphous insulators on silicon, germanium and other cubic channels", "design": {"channel": "GaP", "host": "Si", "guest": "Ga", "share": 0.2, "nitrogen": 0}, "what": "one periodic stack of amorphous Si₀.₈Ga₀.₂O₁.₉ and GaP(001), with two interfaces", "formula": "Ga58O107P40Si40", "method": "A stack is periodic, with two abrupt interfaces on GaP(001), and has no native oxide, interlayer, hydrogen or fixed charge. Both of the channel's faces end in Ga. The insulator has just enough extra anions to take the electrons of the faces' cut bonds. The insulator was melted and quenched between the faces by the learned potential PET-MAD, with every mass set to 25 u, under restraints that keep the channel whole, its back bonds free of anions, the anions apart and the film unpolarised. Then r²SCAN relaxed it for up to about eight steps at one k-point, with the channel's inner planes held, and lined up the two sides by the potentials at their atoms. The insulator's edges are medians over 6 cells of the glass alone, which PET-MAD quenched and r²SCAN relaxed. They are from PBE0 with 1/ε∞ of exact exchange, in one snapshot of PET-MAD's zero-point and 300 K vibrations. The channel's edges are HSE06's at r²SCAN's lattice, with the valence edge raised as spin–orbit coupling raises r²SCAN's. The code is our DFT code, but for the channel's lattice and spin–orbit shift and the glass's ε∞, which are VASP's.", "check_against_measurements": {"summary": "This method failed its check, against internal photoemission from one group on 12 channels and photoemission from seven groups on silicon. Between channels, a change in the insulator's conduction edge over the channel's valence edge was 0.68 eV off (root mean square), where 0.5 was allowed and predicting no change gives 0.70. A change of insulator was 0.69 eV off for electrons, against 0.64, and 0.87 for holes, against 0.92. Without silica, both were about twice as far off as predicting no change. Against internal photoemission, the conduction edges of insulators other than silica lay 0.5 eV too low on silicon, on average, and 0.5 eV too high on germanium. Barriers for holes were 0.7 eV too high on average, and Al₂O₃'s and HfO₂'s on silicon 0.9 to 2.3 eV too high. Nine of the alloy channels weren't compared, SiGe among them. The channel's gap, which the barrier for electrons subtracts, is unchecked, as are the density, the permittivity and the bonds.", "properties": {}}, "caveats": ["The potential feels no long-range field, and it sets where the ions near the interface end up, and so the interface's dipole. Melting eight pairs again in r²SCAN moved their mean barriers by up to 0.7 eV, and the standard errors leave that out.", "A stack has a gap if r²SCAN gives it over 0.3 eV at its one k-point. The others are averaged in, and the mean is unsound if they are the majority.", "By our own rule, a cell is partly crystallised if its cations' strongest Bragg peak is over half a perfect crystal's. Glassy ones have 0.15 to 0.4 of it, and some lie between.", "The hybrid's gaps of these glasses can miss those of real films by about 2 eV either way. Silica's is 9.9 eV against a measured 8.9 (Afanas'ev and Stesmans, 2000)."], "this_stack": {"electron_barrier_ev": 2.714, "hole_barrier_ev": 3.268, "r2scan_gap_at_one_k_point_ev": 1.891}, "mean_of_all_stacks": {"electron_barrier_ev": 2.387, "hole_barrier_ev": 3.596, "percent_with_a_gap": 80.0}, "partly_crystallised": false, "strongest_bragg_peak_of_the_cations": 0.241, "mean_atom_of_the_channel_faces": {"bonds_to_insulator_anions": 1.875, "bonds_to_insulator_cations": 0.188, "bonds_along_the_face": 0.0, "share_with_under_four_bonds": 0.125}, "largest_force_left_ev_angstrom": 0.101, "quench_ps": 13.8, "structure_from_learned_potential": {"lattice_angstrom": [[10.9, 0.0, 0.0], [0.0, 10.9, 0.0], [0.0, 0.0, 33.653]], "sites_fractional": [["Ga", 0.0246, 0.001, 0.4029], ["Ga", 0.2154, 0.221, 0.3946], ["Ga", 0.0301, 0.5237, 0.4044], ["Ga", 0.2566, 0.7454, 0.3984], ["Ga", 0.5269, 0.0319, 0.4071], ["Ga", 0.7379, 0.2465, 0.4014], ["Ga", 0.5145, 0.4974, 0.3968], ["Ga", 0.7209, 0.7307, 0.4099], ["P", 0.1261, 0.382, 0.3612], ["P", 0.3799, 0.1247, 0.3647], ["P", 0.1292, 0.8702, 0.3607], ["P", 0.3787, 0.6183, 0.3614], ["P", 0.632, 0.3729, 0.3578], ["P", 0.8727, 0.115, 0.3669], ["P", 0.6238, 0.8766, 0.3672], ["P", 0.8742, 0.6288, 0.3692], ["Ga", 0.9945, 0.2469, 0.3242], ["Ga", 0.2534, 0.001, 0.3229], ["Ga", 0.9951, 0.7478, 0.324], ["Ga", 0.2526, 0.4993, 0.3211], ["Ga", 0.4984, 0.2497, 0.3222], ["Ga", 0.7494, 0.995, 0.3244], ["Ga", 0.5018, 0.7544, 0.3239], ["Ga", 0.7576, 0.5056, 0.3233], ["P", 0.125, 0.125, 0.2834], ["P", 0.375, 0.375, 0.2834], ["P", 0.125, 0.625, 0.2834], ["P", 0.375, 0.875, 0.2834], ["P", 0.625, 0.125, 0.2834], ["P", 0.875, 0.375, 0.2834], ["P", 0.625, 0.625, 0.2834], ["P", 0.875, 0.875, 0.2834], ["Ga", 0.0, 0.0, 0.2429], ["Ga", 0.25, 0.25, 0.2429], ["Ga", 0.0, 0.5, 0.2429], ["Ga", 0.25, 0.75, 0.2429], ["Ga", 0.5, 0.0, 0.2429], ["Ga", 0.75, 0.25, 0.2429], ["Ga", 0.5, 0.5, 0.2429], ["Ga", 0.75, 0.75, 0.2429], ["P", 0.125, 0.375, 0.2024], ["P", 0.375, 0.125, 0.2024], ["P", 0.125, 0.875, 0.2024], ["P", 0.375, 0.625, 0.2024], ["P", 0.625, 0.375, 0.2024], ["P", 0.875, 0.125, 0.2024], ["P", 0.625, 0.875, 0.2024], ["P", 0.875, 0.625, 0.2024], ["Ga", 0.0, 0.25, 0.1619], ["Ga", 0.25, 0.0, 0.1619], ["Ga", 0.0, 0.75, 0.1619], ["Ga", 0.25, 0.5, 0.1619], ["Ga", 0.5, 0.25, 0.1619], ["Ga", 0.75, 0.0, 0.1619], ["Ga", 0.5, 0.75, 0.1619], ["Ga", 0.75, 0.5, 0.1619], ["P", 0.125, 0.125, 0.1215], ["P", 0.375, 0.375, 0.1215], ["P", 0.125, 0.625, 0.1215], ["P", 0.375, 0.875, 0.1215], ["P", 0.625, 0.125, 0.1215], ["P", 0.875, 0.375, 0.1215], ["P", 0.625, 0.625, 0.1215], ["P", 0.875, 0.875, 0.1215], ["Ga", 0.0019, 0.9944, 0.0802], ["Ga", 0.2486, 0.2489, 0.0836], ["Ga", 0.9971, 0.5001, 0.0809], ["Ga", 0.2532, 0.7511, 0.0798], ["Ga", 0.4976, 0.0009, 0.0822], ["Ga", 0.7504, 0.249, 0.0786], ["Ga", 0.5062, 0.5001, 0.0766], ["Ga", 0.7521, 0.7467, 0.0795], ["P", 0.1268, 0.3717, 0.0446], ["P", 0.3616, 0.1179, 0.0435], ["P", 0.1201, 0.8622, 0.0373], ["P", 0.3769, 0.633, 0.0356], ["P", 0.6207, 0.3617, 0.0333], ["P", 0.8844, 0.1227, 0.0397], ["P", 0.6289, 0.8857, 0.0424], ["P", 0.872, 0.6135, 0.0367], ["Ga", 0.0215, 0.2396, 0.0011], ["Ga", 0.2266, 0.0116, 0.9999], ["Ga", 0.0198, 0.7103, 0.9951], ["Ga", 0.2392, 0.4935, 0.0008], ["Ga", 0.437, 0.2654, 0.9995], ["Ga", 0.7485, 0.0133, 0.9993], ["Ga", 0.5076, 0.7712, 0.9999], ["Ga", 0.7845, 0.4494, 0.9955], ["Ga", 0.5188, 0.2667, 0.4683], ["O", 0.3508, 0.5118, 0.6843], ["Si", 0.2472, 0.5, 0.7193], ["Si", 0.5284, 0.9825, 0.7508], ["O", 0.5471, 0.0055, 0.7988], ["Ga", 0.983, 0.4852, 0.9397], ["O", 0.4695, 0.7705, 0.5734], ["O", 0.4925, 0.7655, 0.6552], ["O", 0.8973, 0.8412, 0.5243], ["Si", 0.8893, 0.5274, 0.7626], ["Si", 0.8533, 0.7994, 0.7762], ["Si", 0.7751, 0.0631, 0.7422], ["Si", 0.4184, 0.589, 0.9112], ["O", 0.1005, 0.5658, 0.9732], ["Ga", 0.5827, 0.5163, 0.4753], ["O", 0.7891, 0.8003, 0.8192], ["O", 0.9611, 0.7334, 0.6758], ["O", 0.8228, 0.4055, 0.7801], ["O", 0.1991, 0.3962, 0.6074], ["Si", 0.1071, 0.7083, 0.6793], ["O", 0.0208, 0.0261, 0.6619], ["O", 0.978, 0.6313, 0.4848], ["O", 0.2141, 0.3088, 0.5357], ["O", 0.3553, 0.3949, 0.9811], ["Si", 0.191, 0.9184, 0.5203], ["Ga", 0.5295, 0.4812, 0.6948], ["O", 0.8139, 0.3433, 0.4362], ["O", 0.8493, 0.7915, 0.605], ["Ga", 0.0555, 0.4386, 0.84], ["O", 0.866, 0.0201, 0.4734], ["O", 0.5609, 0.5628, 0.9244], ["O", 0.6856, 0.7845, 0.5418], ["O", 0.9841, 0.7646, 0.946], ["O", 0.7255, 0.7793, 0.6733], ["O", 0.2234, 0.4984, 0.8402], ["O", 0.7922, 0.5165, 0.9433], ["O", 0.0842, 0.5104, 0.544], ["O", 0.719, 0.4211, 0.5832], ["O", 0.6894, 0.4264, 0.8733], ["Ga", 0.2697, 0.5194, 0.6335], ["O", 0.3943, 0.2054, 0.4962], ["Si", 0.9601, 0.1777, 0.5838], ["O", 0.9843, 0.2941, 0.8252], ["Si", 0.5896, 0.757, 0.6934], ["O", 0.588, 0.0292, 0.9098], ["O", 0.1654, 0.0608, 0.8737], ["Si", 0.9234, 0.1377, 0.6652], ["Si", 0.222, 0.0469, 0.5937], ["O", 0.5557, 0.8549, 0.7278], ["Si", 0.3482, 0.2427, 0.5412], ["Si", 0.3162, 0.4048, 0.8654], ["Si", 0.7537, 0.7856, 0.8652], ["O", 0.1327, 0.1099, 0.4216], ["Si", 0.2686, 0.0988, 0.7506], ["O", 0.9826, 0.2217, 0.4802], ["O", 0.1505, 0.6302, 0.6425], ["O", 0.2214, 0.1094, 0.7967], ["O", 0.2372, 0.2805, 0.8578], ["O", 0.5991, 0.1808, 0.4267], ["O", 0.6273, 0.6316, 0.606], ["O", 0.321, 0.9514, 0.5009], ["O", 0.5628, 0.5774, 0.5257], ["O", 0.1504, 0.407, 0.6995], ["O", 0.756, 0.8028, 0.4569], ["O", 0.3288, 0.4676, 0.909], ["Si", 0.9063, 0.2782, 0.7851], ["Ga", 0.5909, 0.4041, 0.5516], ["Si", 0.1552, 0.9854, 0.677], ["O", 0.0077, 0.4795, 0.8888], ["Si", 0.8992, 0.8824, 0.935], ["Si", 0.0134, 0.3609, 0.7093], ["O", 0.5482, 0.8238, 0.9519], ["O", 0.6173, 0.4329, 0.6527], ["O", 0.5782, 0.2704, 0.9152], ["O", 0.0002, 0.8109, 0.7733], ["Ga", 0.2736, 0.6748, 0.8454], ["O", 0.8812, 0.4294, 0.5051], ["O", 0.2011, 0.9195, 0.5679], ["O", 0.8684, 0.1511, 0.6203], ["O", 0.6146, 0.8274, 0.8735], ["Si", 0.4151, 0.881, 0.4721], ["O", 0.2572, 0.7206, 0.7953], ["Si", 0.0745, 0.7267, 0.4676], ["O", 0.3854, 0.0097, 0.7432], ["O", 0.327, 0.1232, 0.57], ["O", 0.0076, 0.2793, 0.749], ["O", 0.2255, 0.9195, 0.9484], ["O", 0.5817, 0.625, 0.7131], ["O", 0.6209, 0.6005, 0.4283], ["Si", 0.1261, 0.3832, 0.567], ["Si", 0.5075, 0.1343, 0.8198], ["O", 0.4683, 0.4216, 0.4436], ["O", 0.1361, 0.6569, 0.4284], ["O", 0.3996, 0.577, 0.608], ["O", 0.0388, 0.4203, 0.4452], ["O", 0.4584, 0.3796, 0.8533], ["O", 0.316, 0.4474, 0.7584], ["Si", 0.8383, 0.7185, 0.6488], ["O", 0.3039, 0.2306, 0.7315], ["O", 0.162, 0.7819, 0.5011], ["Si", 0.9542, 0.544, 0.5242], ["Ga", 0.1217, 0.0485, 0.9245], ["O", 0.4397, 0.1449, 0.9608], ["O", 0.9921, 0.3187, 0.5734], ["O", 0.8253, 0.1549, 0.7772], ["Si", 0.5724, 0.1426, 0.94], ["O", 0.6267, 0.3641, 0.4979], ["Si", 0.8224, 0.7612, 0.5589], ["O", 0.0938, 0.1185, 0.5902], ["O", 0.1616, 0.6323, 0.722], ["O", 0.5143, 0.9777, 0.4566], ["Si", 0.6995, 0.5076, 0.622], ["Si", 0.252, 0.1355, 0.8442], ["O", 0.9759, 0.2757, 0.6724], ["Si", 0.4031, 0.3194, 0.7529], ["O", 0.8632, 0.6203, 0.552], ["O", 0.8233, 0.5719, 0.6396], ["O", 0.3453, 0.6905, 0.9396], ["O", 0.4231, 0.64, 0.8663], ["O", 0.0886, 0.0163, 0.505], ["O", 0.4487, 0.3316, 0.5611], ["O", 0.1711, 0.8399, 0.6833], ["O", 0.9337, 0.4856, 0.7179], ["O", 0.8217, 0.659, 0.7589], ["O", 0.6195, 0.2073, 0.8411], ["Si", 0.6982, 0.5382, 0.9053], ["Si", 0.5506, 0.7279, 0.5359], ["O", 0.3967, 0.105, 0.8503], ["O", 0.3955, 0.8878, 0.8962], ["Si", 0.9266, 0.3513, 0.4669], ["O", 0.6806, 0.1413, 0.9725], ["O", 0.8981, 0.1143, 0.5449], ["O", 0.1413, 0.1408, 0.9728], ["O", 0.6292, 0.0787, 0.7337], ["O", 0.9269, 0.3585, 0.974], ["O", 0.9909, 0.8419, 0.4489], ["O", 0.7594, 0.644, 0.879], ["O", 0.0149, 0.5475, 0.792], ["O", 0.8025, 0.9191, 0.7521], ["O", 0.7926, 0.8876, 0.968], ["Si", 0.5864, 0.3208, 0.8706], ["Ga", 0.1106, 0.6916, 0.7768], ["Si", 0.4909, 0.6889, 0.614], ["O", 0.9663, 0.0138, 0.9345], ["O", 0.521, 0.3563, 0.7283], ["Si", 0.9626, 0.0947, 0.5027], ["O", 0.2491, 0.0212, 0.6402], ["O", 0.1668, 0.0482, 0.72], ["O", 0.4489, 0.2348, 0.7892], ["O", 0.8306, 0.1027, 0.6997], ["Si", 0.8657, 0.872, 0.4781], ["O", 0.4863, 0.7713, 0.495], ["Si", 0.5381, 0.8904, 0.9089], ["O", 0.346, 0.8269, 0.4334], ["O", 0.8495, 0.865, 0.8901], ["O", 0.1929, 0.7654, 0.8836], ["Si", 0.2842, 0.8143, 0.9174]]}, "structure_after_r2scan": {"lattice_angstrom": [[10.9, 0.0, 0.0], [0.0, 10.9, 0.0], [0.0, 0.0, 33.653]], "sites_fractional": [["Ga", 0.0249, 0.003, 0.4049], ["Ga", 0.2137, 0.2225, 0.3971], ["Ga", 0.0308, 0.5299, 0.4068], ["Ga", 0.2564, 0.7514, 0.4002], ["Ga", 0.5264, 0.0385, 0.4087], ["Ga", 0.7383, 0.2512, 0.4038], ["Ga", 0.5155, 0.5011, 0.3985], ["Ga", 0.7215, 0.735, 0.4116], ["P", 0.1252, 0.385, 0.3634], ["P", 0.3787, 0.1278, 0.3656], ["P", 0.1284, 0.8732, 0.3615], ["P", 0.3783, 0.6219, 0.3632], ["P", 0.6317, 0.3751, 0.359], ["P", 0.8723, 0.1174, 0.3688], ["P", 0.6229, 0.8803, 0.3688], ["P", 0.8744, 0.6318, 0.3704], ["Ga", 0.995, 0.2485, 0.3252], ["Ga", 0.2539, 0.0021, 0.3233], ["Ga", 0.9958, 0.7489, 0.3243], ["Ga", 0.2531, 0.4997, 0.3221], ["Ga", 0.4989, 0.2508, 0.3226], ["Ga", 0.7504, 0.9966, 0.3251], ["Ga", 0.5027, 0.7558, 0.3245], ["Ga", 0.7585, 0.5067, 0.3239], ["P", 0.125, 0.125, 0.2834], ["P", 0.375, 0.375, 0.2834], ["P", 0.125, 0.625, 0.2834], ["P", 0.375, 0.875, 0.2834], ["P", 0.625, 0.125, 0.2834], ["P", 0.875, 0.375, 0.2834], ["P", 0.625, 0.625, 0.2834], ["P", 0.875, 0.875, 0.2834], ["Ga", 0.0, 0.0, 0.2429], ["Ga", 0.25, 0.25, 0.2429], ["Ga", 0.0, 0.5, 0.2429], ["Ga", 0.25, 0.75, 0.2429], ["Ga", 0.5, 0.0, 0.2429], ["Ga", 0.75, 0.25, 0.2429], ["Ga", 0.5, 0.5, 0.2429], ["Ga", 0.75, 0.75, 0.2429], ["P", 0.125, 0.375, 0.2024], ["P", 0.375, 0.125, 0.2024], ["P", 0.125, 0.875, 0.2024], ["P", 0.375, 0.625, 0.2024], ["P", 0.625, 0.375, 0.2024], ["P", 0.875, 0.125, 0.2024], ["P", 0.625, 0.875, 0.2024], ["P", 0.875, 0.625, 0.2024], ["Ga", 0.0, 0.25, 0.1619], ["Ga", 0.25, 0.0, 0.1619], ["Ga", 0.0, 0.75, 0.1619], ["Ga", 0.25, 0.5, 0.1619], ["Ga", 0.5, 0.25, 0.1619], ["Ga", 0.75, 0.0, 0.1619], ["Ga", 0.5, 0.75, 0.1619], ["Ga", 0.75, 0.5, 0.1619], ["P", 0.125, 0.125, 0.1215], ["P", 0.375, 0.375, 0.1215], ["P", 0.125, 0.625, 0.1215], ["P", 0.375, 0.875, 0.1215], ["P", 0.625, 0.125, 0.1215], ["P", 0.875, 0.375, 0.1215], ["P", 0.625, 0.625, 0.1215], ["P", 0.875, 0.875, 0.1215], ["Ga", 0.0004, 0.9975, 0.0804], ["Ga", 0.2465, 0.2509, 0.0842], ["Ga", 0.9964, 0.5003, 0.0816], ["Ga", 0.2548, 0.7512, 0.0794], ["Ga", 0.4963, 0.0009, 0.082], ["Ga", 0.7508, 0.2494, 0.0788], ["Ga", 0.5067, 0.5008, 0.0767], ["Ga", 0.7484, 0.7499, 0.0792], ["P", 0.1277, 0.3751, 0.0453], ["P", 0.3606, 0.1216, 0.045], ["P", 0.121, 0.8674, 0.0382], ["P", 0.3817, 0.6344, 0.0355], ["P", 0.6242, 0.3638, 0.0337], ["P", 0.8859, 0.1283, 0.0398], ["P", 0.6225, 0.8851, 0.0412], ["P", 0.8702, 0.6149, 0.039], ["Ga", 0.0182, 0.254, 0.0002], ["Ga", 0.2244, 0.0214, 0.0014], ["Ga", 0.0245, 0.7094, 0.0007], ["Ga", 0.2472, 0.4935, 0.0024], ["Ga", 0.447, 0.2637, 0.0014], ["Ga", 0.7539, 0.0076, 0.0016], ["Ga", 0.5071, 0.7712, 0.9944], ["Ga", 0.7862, 0.4562, 0.9955], ["Ga", 0.5163, 0.2713, 0.4706], ["O", 0.3355, 0.5264, 0.6854], ["Si", 0.2337, 0.5163, 0.7206], ["Si", 0.515, 0.0013, 0.7517], ["O", 0.5364, 0.0237, 0.7997], ["Ga", 0.9792, 0.5322, 0.9404], ["O", 0.4626, 0.7872, 0.5722], ["O", 0.4806, 0.7919, 0.6544], ["O", 0.8922, 0.8547, 0.5261], ["Si", 0.8749, 0.5473, 0.7644], ["Si", 0.8458, 0.819, 0.777], ["Si", 0.7596, 0.0835, 0.7445], ["Si", 0.412, 0.5981, 0.9135], ["O", 0.1118, 0.5735, 0.9779], ["Ga", 0.5817, 0.5206, 0.4768], ["O", 0.8075, 0.8168, 0.8234], ["O", 0.9471, 0.7505, 0.678], ["O", 0.8073, 0.4271, 0.7828], ["O", 0.1857, 0.4121, 0.6101], ["Si", 0.0931, 0.7265, 0.6815], ["O", 0.0071, 0.0414, 0.6654], ["O", 0.9739, 0.6462, 0.4867], ["O", 0.2071, 0.3195, 0.5388], ["O", 0.3578, 0.3876, 0.983], ["Si", 0.1868, 0.9304, 0.5232], ["Ga", 0.5132, 0.5001, 0.6954], ["O", 0.8098, 0.3524, 0.4384], ["O", 0.838, 0.807, 0.6065], ["Ga", 0.04, 0.4586, 0.8413], ["O", 0.8631, 0.0314, 0.4751], ["O", 0.5529, 0.5681, 0.9269], ["O", 0.6798, 0.7932, 0.5423], ["O", 0.9663, 0.7228, 0.9481], ["O", 0.7135, 0.7988, 0.675], ["O", 0.2137, 0.5063, 0.8434], ["O", 0.783, 0.5324, 0.9447], ["O", 0.0772, 0.5217, 0.5457], ["O", 0.7087, 0.439, 0.5853], ["O", 0.6815, 0.4306, 0.8764], ["Ga", 0.2557, 0.5389, 0.6341], ["O", 0.393, 0.2164, 0.5006], ["Si", 0.9514, 0.1887, 0.5857], ["O", 0.9668, 0.3142, 0.828], ["Si", 0.5748, 0.7786, 0.693], ["O", 0.5876, 0.0379, 0.9067], ["O", 0.1555, 0.0654, 0.8752], ["Si", 0.9104, 0.1537, 0.6673], ["Si", 0.2136, 0.061, 0.5968], ["O", 0.5414, 0.8756, 0.728], ["Si", 0.3422, 0.2561, 0.5446], ["Si", 0.3017, 0.4135, 0.8707], ["Si", 0.7465, 0.7915, 0.8657], ["O", 0.1293, 0.1139, 0.4246], ["Si", 0.255, 0.1188, 0.753], ["O", 0.9774, 0.2354, 0.4844], ["O", 0.1372, 0.6487, 0.645], ["O", 0.2073, 0.1304, 0.7992], ["O", 0.2238, 0.2884, 0.8647], ["O", 0.5983, 0.1874, 0.4291], ["O", 0.6143, 0.6497, 0.608], ["O", 0.319, 0.9608, 0.5049], ["O", 0.5551, 0.5873, 0.5266], ["O", 0.1356, 0.4222, 0.7029], ["O", 0.7563, 0.8115, 0.458], ["O", 0.3122, 0.4847, 0.9136], ["Si", 0.8891, 0.2987, 0.7875], ["Ga", 0.5813, 0.4174, 0.5536], ["Si", 0.1421, 0.0022, 0.6799], ["O", 0.9987, 0.508, 0.8896], ["Si", 0.8963, 0.856, 0.9406], ["Si", 0.9978, 0.3784, 0.7116], ["O", 0.5647, 0.8338, 0.9487], ["O", 0.6023, 0.4502, 0.6541], ["O", 0.5788, 0.2752, 0.92], ["O", 0.9911, 0.829, 0.7696], ["Ga", 0.261, 0.6815, 0.8488], ["O", 0.8735, 0.4446, 0.5066], ["O", 0.1945, 0.9334, 0.5711], ["O", 0.8581, 0.1647, 0.6222], ["O", 0.6066, 0.8375, 0.8682], ["Si", 0.4081, 0.8936, 0.4736], ["O", 0.2384, 0.7394, 0.8006], ["Si", 0.0736, 0.7384, 0.4695], ["O", 0.3708, 0.0279, 0.7468], ["O", 0.32, 0.1389, 0.5746], ["O", 0.9909, 0.2985, 0.7518], ["O", 0.2326, 0.9286, 0.9516], ["O", 0.5613, 0.6468, 0.7128], ["O", 0.6222, 0.6042, 0.4302], ["Si", 0.1169, 0.3948, 0.5688], ["Si", 0.4948, 0.151, 0.8211], ["O", 0.4677, 0.4262, 0.4455], ["O", 0.1353, 0.6657, 0.4312], ["O", 0.3842, 0.6019, 0.6097], ["O", 0.0367, 0.431, 0.4486], ["O", 0.4456, 0.3865, 0.8616], ["O", 0.3027, 0.468, 0.7604], ["Si", 0.8252, 0.7358, 0.6503], ["O", 0.2939, 0.25, 0.7345], ["O", 0.1564, 0.7939, 0.5044], ["Si", 0.9485, 0.5578, 0.5255], ["Ga", 0.1183, 0.0468, 0.926], ["O", 0.4587, 0.1342, 0.9662], ["O", 0.983, 0.3296, 0.5753], ["O", 0.8069, 0.1762, 0.7798], ["Si", 0.5836, 0.1409, 0.9408], ["O", 0.6217, 0.3704, 0.5012], ["Si", 0.8162, 0.7742, 0.56], ["O", 0.085, 0.1319, 0.5941], ["O", 0.1491, 0.6488, 0.7239], ["O", 0.5068, 0.9913, 0.4587], ["Si", 0.6856, 0.5253, 0.6237], ["Si", 0.2397, 0.1477, 0.8467], ["O", 0.9615, 0.292, 0.6749], ["Si", 0.3918, 0.3409, 0.7555], ["O", 0.8608, 0.6341, 0.5546], ["O", 0.8079, 0.589, 0.6426], ["O", 0.3545, 0.7058, 0.9443], ["O", 0.4129, 0.6497, 0.869], ["O", 0.0855, 0.0295, 0.508], ["O", 0.4387, 0.3484, 0.5653], ["O", 0.1571, 0.8573, 0.6875], ["O", 0.9187, 0.5037, 0.7201], ["O", 0.8063, 0.6789, 0.7615], ["O", 0.6071, 0.2178, 0.8441], ["Si", 0.6897, 0.5458, 0.9065], ["Si", 0.5444, 0.7387, 0.5355], ["O", 0.3847, 0.1175, 0.8517], ["O", 0.3934, 0.897, 0.8972], ["Si", 0.9219, 0.3633, 0.4693], ["O", 0.702, 0.1303, 0.9692], ["O", 0.892, 0.1216, 0.5472], ["O", 0.1333, 0.1453, 0.9732], ["O", 0.6142, 0.0996, 0.735], ["O", 0.9313, 0.3818, 0.9747], ["O", 0.9913, 0.8547, 0.4509], ["O", 0.7441, 0.6486, 0.8776], ["O", 0.0011, 0.5676, 0.7938], ["O", 0.7848, 0.9401, 0.7567], ["O", 0.8141, 0.867, 0.9803], ["Si", 0.5769, 0.3269, 0.8751], ["Ga", 0.0988, 0.7091, 0.7773], ["Si", 0.4789, 0.711, 0.6138], ["O", 0.9816, 0.9746, 0.9409], ["O", 0.5093, 0.3799, 0.7312], ["Si", 0.9581, 0.1055, 0.5049], ["O", 0.2379, 0.0362, 0.6438], ["O", 0.1534, 0.0683, 0.7226], ["O", 0.4369, 0.2587, 0.7928], ["O", 0.8183, 0.1209, 0.7024], ["Si", 0.8641, 0.883, 0.4794], ["O", 0.482, 0.7812, 0.4943], ["Si", 0.5386, 0.8992, 0.9057], ["O", 0.3325, 0.8435, 0.4359], ["O", 0.8243, 0.8608, 0.8992], ["O", 0.1885, 0.7686, 0.8902], ["Si", 0.2869, 0.8242, 0.9203]]}, "definitions": "The barrier for holes is the channel's valence edge less the insulator's, and that for electrons is the insulator's conduction edge less the channel's. By our own rule, the glass's valence edge passes over one filled level for every 20 anions, which in oxides usually puts it 0.2 to 0.7 eV under the highest, and with nitrogen can put it further. Its conduction edge passes over up to as many empty levels that are spread over fewer than ten atoms.", "run_times": ["r²SCAN and HSE06 on the channel's crystal in our DFT code (8 atoms): 15 s on 16 vCPUs (AMD EPYC).", "melt, quench and vibrations of the glass with PET-MAD, 6 runs (116 atoms): 928 to 2,333 s each on 4 vCPUs (AMD EPYC, Intel Xeon).", "r²SCAN relaxation of the glass in our DFT code, 6 runs (116 atoms): 116 to 770 s each on 16 vCPUs (AMD EPYC, Intel Xeon).", "levels of the glass in our DFT code, once with HSE06 and twice with dielectric-dependent PBE0, 6 runs (116 atoms): 387 to 1,150 s each on 16 vCPUs (AMD EPYC, Intel Xeon).", "melt and quench of the insulator on the channel with PET-MAD, 10 runs (245 atoms): 624 to 1,297 s each on 16 vCPUs (AMD EPYC, Intel Xeon).", "r²SCAN relaxation of the stack in our DFT code, 10 runs (245 atoms): 139 to 278 s each on 16 vCPUs (AMD EPYC)."]}